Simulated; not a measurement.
{"formula": "LiCa2ScTe4", "space_group": "P2/m", "property": "band gap", "method": {"name": "HSE06, without phonons or spin–orbit coupling, but for the values that name the coupling", "program": "dft", "known_error": "In our tests on 150 semiconductors to which it gave 1 to 4 eV, HSE06 missed the measured gap by 0.3 eV on average, and was up to about 1 eV too narrow in ionic ones."}, "notes": ["The change that spin–orbit coupling makes to the gap is from HSE06 made self-consistent with it.", "In our tests on 16 gaps under 4 eV, HSE06 with the coupling was 0.2 eV narrower than measured on average, and it can be 1 eV narrower in an ionic crystal."], "structure": {"cell": {"a": 7.463, "b": 4.329, "c": 7.487, "beta": 108.74}, "sites": [["Li", "1a", 0, 0, 0], ["Ca", "1e", 0.5, 0.5, 0], ["Ca", "1g", 0.5, 0, 0.5], ["Sc", "1f", 0, 0.5, 0.5], ["Te", "2m", 0.2285, 0, 0.7408], ["Te", "2n", 0.2319, 0.5, 0.2506]], "relaxed_in": "r²SCAN+rVV10", "starting_structure": "a calculated one from the Alexandria database"}, "values": {"band_gap_eV": 1.17, "gap_type": "direct", "valence_top_at": "Γ", "conduction_bottom_at": "Γ", "least_direct_gap_eV": 1.17, "band_gap_with_spin_orbit_eV": 0.87, "least_direct_gap_with_spin_orbit_eV": 0.87}, "ground_state": {"method": "r²SCAN+rVV10", "program": "dft", "energy_above_hull_meV_per_atom": 59, "band_gap_eV": 0.73, "band_gap_with_spin_orbit_eV": 0.46, "magnetic_order": "none"}, "run_times": {"this_property": ["HSE06 single point with band energies (8 atoms, 80 k-points, bands at 4 k-points): 47 s on 16 vCPUs (Intel Xeon).", "HSE06 single point (8 atoms, 16 k-points): 15 s on 16 vCPUs (Intel Xeon).", "HSE06+SOC single point (8 atoms, 16 k-points): 29 s on 16 vCPUs (AMD EPYC).", "Together these used 24 vCPU-minutes."]}}